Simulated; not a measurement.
{"formula": "AgIn3", "space_group": "P4/mmm", "property": "electric field gradients and quadrupole couplings", "method": {"name": "r²SCAN", "program": "dft", "known_error": "In our tests on 74 crystals, 83 quadrupole couplings of various elements lay typically 10% from the measured ones, and within 25% four times in five, though small ones can be far off."}, "notes": ["The gradients are for atoms at rest. Vzz is the tensor's principal value of largest size. A coupling is the size of eQVzz/h, for the isotope's tabulated quadrupole moment Q (Stone, IAEA, INDC(NDS)-0833, 2021). A site's number counts its element's sites in the structure's order.", "Spin–orbit coupling is left out, which can move the gradients at and beside In. In our tests it moved some heavy elements' by next to nothing, and Bi's in Bi₂Se₃ by over half."], "caution": "Some of these results are doubtful; see the notes after them.", "structure": {"cell": {"a": 3.248, "c": 8.806}, "sites": [["Ag", "1a", 0, 0, 0], ["In", "1b", 0, 0, 0.5], ["In", "2h", 0.5, 0.5, 0.2204]], "relaxed_in": "r²SCAN", "starting_structure": "a calculated one from the Alexandria database"}, "values": {"sites": {"Ag": {"Vzz_1e21_V_per_m2": null}, "In1": {"Vzz_1e21_V_per_m2": 1.64, "asymmetry": 0.0, "Vzz_axis": "along c", "isotope": "115In", "quadrupole_coupling_size_MHz": 30.7, "highest_NQR_line_MHz": 5.11}, "In2": {"Vzz_1e21_V_per_m2": 0.4, "asymmetry": 0.0, "Vzz_axis": "along c", "isotope": "115In", "quadrupole_coupling_size_MHz": 7.46, "highest_NQR_line_MHz": 1.24}}}, "ground_state": {"method": "r²SCAN", "program": "dft", "energy_above_hull_meV_per_atom": 53, "magnetic_order": "none"}, "notes_on_the_results": {"notes": ["In 10²¹ V/m², Vzz comes out as −0.25 (asymmetry 0.00) at Ag. That isn't given as a value, since it changes much with the k-points.", "At In2, a coarser mesh of k-points changes the gradient by 10%.", "By Löwdin's projections, In1's p orbital along the axis of Vzz holds 0.53 electrons, and the two across it 0.56 each on average; In2's p orbital along the axis of Vzz holds 0.69 electrons, and the two across it 0.66 each on average. These counts move charge from anions to cations, so they compare only between sites with like neighbours, and to about 0.03 electron. In our tests an imbalance of under 0.2 electron followed the gradient poorly.", "The remaining notes are on the crystal's structure and ground state.", "Another structure of this formula, one built by analogy with a form of Ag₃In₈Ga, in space group Pm-3m, lies 46 meV per atom below the crystal."]}, "run_times": {"this_property": ["r²SCAN single point with electric field gradients (4 atoms, 10,368 k-points): 10 s on 16 vCPUs (AMD EPYC).", "r²SCAN single point with electric field gradients (4 atoms, 4,332 k-points): 34 s on 4 vCPUs (Intel Xeon).", "r²SCAN single point (4 atoms, 2,250 k-points): 27 s on 4 vCPUs (Intel Xeon).", "Together these used 6.7 vCPU-minutes."]}}